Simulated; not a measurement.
{"series": "Loss of nPr from M(nPr)4 as a radical, in the gas", "what_changes": "the central atom, M", "about": "These values are gathered from the members' own records, and the series may have further members that aren't given here. A pair of members is compared in the methods that have both. The methods disagree on it if two put it in opposite orders, each by more than any stated margin, and it's otherwise too close to tell if one is within that margin. Signs are counted likewise. A percentage is null where the mean size is within the margin. Agreement between methods doesn't show that they're right.", "quantities": [{"quantity": "the reaction's enthalpy at 298 K, in kJ/mol", "methods_and_checks": [{"for": ["Ti(nPr)4", "Zr(nPr)4", "Hf(nPr)4", "V(nPr)4"], "about": "Single points, in Gaussian bases, on PBE0-D3(BJ) structures, with shared vibrational and spin–orbit terms. CCSD(T) is in a triple-zeta basis, with MP2's correction to quadruple zeta. A member may never have been made. The check that follows covers only the members that are marked as within it. On 30 measured transition metals' bond enthalpies (nearly all to F, Cl or methyl, and none of them to Zr or Hf), ωB97M-V is off by a mean of 18 kJ/mol (4.8%), and passes the marks that were set beforehand."}, {"for": ["Si(nPr)4", "Ge(nPr)4", "Sn(nPr)4"], "about": "Single points, in Gaussian bases, on PBE0-D3(BJ) structures, with shared vibrational and spin–orbit terms. CCSD(T) is in a triple-zeta basis, with MP2's correction to quadruple zeta. A member may never have been made. The check that follows covers only the members that are marked as within it. On 36 measured main-group bond enthalpies (nearly all to H, halogens or alkyls, and none of them to Ga or In), ωB97M-V is off by a mean of 10 kJ/mol (3.1%), and passes the marks that were set beforehand."}], "members": [{"member": "Ti(nPr)4", "note": "It's within the check.", "ωB97M-V": 244.5, "PBE0-D3(BJ)": 243.1, "r²SCAN-D4": 249.1, "ωB97M(2)": 255.5, "CCSD(T)": 261.9}, {"member": "Zr(nPr)4", "ωB97M-V": 298.1, "PBE0-D3(BJ)": 283.0, "r²SCAN-D4": 269.7, "ωB97M(2)": 297.1, "CCSD(T)": 299.5}, {"member": "Hf(nPr)4", "ωB97M-V": 328.1, "PBE0-D3(BJ)": 308.2, "r²SCAN-D4": 296.0, "ωB97M(2)": 327.4, "CCSD(T)": 324.7}, {"member": "V(nPr)4", "note": "It's within the check.", "ωB97M-V": 183.7, "PBE0-D3(BJ)": 183.6, "r²SCAN-D4": 189.9, "ωB97M(2)": 202.0}, {"member": "Si(nPr)4", "note": "It's within the check.", "ωB97M-V": 379.4, "PBE0-D3(BJ)": 352.9, "r²SCAN-D4": 335.9, "ωB97M(2)": 377.4, "CCSD(T)": 370.6}, {"member": "Ge(nPr)4", "note": "It's within the check.", "ωB97M-V": 323.8, "PBE0-D3(BJ)": 311.8, "r²SCAN-D4": 293.8, "ωB97M(2)": 331.9, "CCSD(T)": 329.6}, {"member": "Sn(nPr)4", "note": "It's within the check.", "ωB97M-V": 283.1, "PBE0-D3(BJ)": 268.5, "r²SCAN-D4": 246.9, "ωB97M(2)": 286.0, "CCSD(T)": 284.5}], "agreement": {"margin": 4.0, "all methods": {"on_each_member's_sign": {"agree": 7, "disagree": 0}, "on_each_pair's_order": {"agree": 19, "disagree": 1, "too_close_to_tell": 1}}, "PBE0-D3(BJ) against ωB97M-V": {"on_each_member's_sign": {"agree": 7, "disagree": 0}, "on_each_pair's_order": {"agree": 20, "disagree": 0, "too_close_to_tell": 1}, "mean_difference": -12.8, "mean_absolute_difference_as_percent_of_the_mean_size": 4.4, "mean_absolute_difference_in_changes_between_members_as_percent_of_their_mean_size": 15.0}, "r²SCAN-D4 against ωB97M-V": {"on_each_member's_sign": {"agree": 7, "disagree": 0}, "on_each_pair's_order": {"agree": 19, "disagree": 0, "too_close_to_tell": 2}, "mean_difference": -22.8, "mean_absolute_difference_as_percent_of_the_mean_size": 8.9, "mean_absolute_difference_in_changes_between_members_as_percent_of_their_mean_size": 29.5}, "ωB97M(2) against ωB97M-V": {"on_each_member's_sign": {"agree": 7, "disagree": 0}, "on_each_pair's_order": {"agree": 20, "disagree": 1}, "mean_difference": 5.23, "mean_absolute_difference_as_percent_of_the_mean_size": 2.2, "mean_absolute_difference_in_changes_between_members_as_percent_of_their_mean_size": 11.8}, "CCSD(T) against ωB97M-V": {"on_each_member's_sign": {"agree": 6, "disagree": 0}, "on_each_pair's_order": {"agree": 14, "disagree": 1}, "mean_difference": 2.3, "mean_absolute_difference_as_percent_of_the_mean_size": 2.1, "mean_absolute_difference_in_changes_between_members_as_percent_of_their_mean_size": 19.0}}}, {"quantity": "the length of the bond that breaks, in Å", "methods_and_checks": ["Relaxed in PBE0-D3(BJ), in the DFT code. On 33 measured gas-phase bond lengths, PBE0-D3(BJ) is off by a mean of 0.009 Å (0.5%), and passes the marks that were set beforehand."], "members": [{"member": "Ti(nPr)4", "PBE0-D3(BJ)": 2.075}, {"member": "Zr(nPr)4", "PBE0-D3(BJ)": 2.227}, {"member": "Hf(nPr)4", "PBE0-D3(BJ)": 2.21}, {"member": "V(nPr)4", "PBE0-D3(BJ)": 2.011}, {"member": "Si(nPr)4", "PBE0-D3(BJ)": 1.884}, {"member": "Ge(nPr)4", "PBE0-D3(BJ)": 1.961}, {"member": "Sn(nPr)4", "PBE0-D3(BJ)": 2.169}]}]}